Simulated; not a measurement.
{"formula": "CaO", "space_group": "Fm-3m", "property": "the cohesive energy, and the share of it that comes from correlation", "method": {"name": "AFQMC on cohesion, starting from the crystal as relaxed in r²SCAN", "program": "Our DFT code; VASP 6.6.1", "as_run": ["Our DFT code calculated the energy by auxiliary-field quantum Monte Carlo (AFQMC) for the structure that r²SCAN relaxed, in a supercell of 8 atoms at one k-point, with a basis made from PBEsol's orbitals. VASP carried it to the infinite crystal by the random-phase approximation (RPA) on Hartree–Fock orbitals."], "by_quantity": ["cohesive energy: AFQMC"], "in_general": "Auxiliary-field quantum Monte Carlo (AFQMC), without a constraint, in a supercell of up to 168 electrons, carried to the infinite crystal by Hartree–Fock and the random-phase approximation (RPA). It leaves out vibrations and spin–orbit coupling. Our DFT code does the random walk, with harder atomic datasets than a ground state's, at their own cutoff. VASP gives Hartree–Fock and the RPA. Our own scripts choose the supercells, extrapolate in the basis and the k-mesh, and add the parts.", "caveats": ["The error is judged from tests against measurements, the walk's noise and the supercell's shape."]}, "notes": ["Our DFT code calculated the energy by auxiliary-field quantum Monte Carlo (AFQMC) for the structure that r²SCAN relaxed, in a supercell of 8 atoms at one k-point, with a basis made from PBEsol's orbitals. VASP carried it to the infinite crystal by the random-phase approximation (RPA) on Hartree–Fock orbitals.", "The error is judged from tests against measurements, the walk's noise and the supercell's shape. Much of it cancels between two forms of one formula, whose corrections have differed by about 0.02 eV per atom in our runs. The walk had 182 orbitals, and was carried to a complete basis by walking with more for each electron in a cell of 2 atoms."], "values": {"cohesive_energy_by_AFQMC_in_eV_per_atom": 5.53, "correction_by_AFQMC_to_the_cohesive_energy_in_eV_per_atom": -0.15, "share_of_the_cohesive_energy_that_comes_from_correlation_in_%": 33}, "structure": {"cell": {"a": 4.795}, "sites": [["Ca", "4a", 0, 0, 0], ["O", "4b", 0.5, 0.5, 0.5]], "relaxed_in": "r²SCAN", "starting_structure": "a measured one from the Crystallography Open Database"}, "notes_on_the_results": {"notes": ["Cohesive energy by AFQMC: 5.53 ± 0.06 eV per atom, from free atoms that are calculated in the same way, without zero-point motion.", "r²SCAN itself gives 5.68 eV per atom, so the correction by AFQMC is −0.15 ± 0.06.", "On the same structure, Hartree–Fock gives 3.71 eV per atom, and with the RPA's correlation on its orbitals it gives 5.20. The walk adds 0.33 to that, since the RPA overstates the free atoms' correlation more than the crystal's. So correlation gives 33 ± 1% of the cohesive energy."], "on_the_method": {"uncertainty_of_the_calculation": {"cohesive energy": "0.06 eV per atom"}}}, "run_times": {"this_calculation": ["Our DFT code, PBEsol ground state (2 atoms, 150 k-points): 3 s on 4 vCPUs (Intel Xeon).", "Our DFT code, free-projection AFQMC energy with its PBEsol orbitals (8 atoms, 1 k-point, 56 correlated electrons, 182 orbitals, statistical error of 0.7 meV per atom): 11 min on 32 vCPUs (Intel Xeon).", "Our DFT code, free-projection AFQMC energy with its PBEsol orbitals, 3 runs (2 atoms, 1 k-point, 14 correlated electrons): from 13 s (46 orbitals, statistical error of 2.1 meV per atom) to 3.9 min (161 orbitals, statistical error of 2.0 meV per atom) on 16 vCPUs (Intel Xeon), summing to 4.7 min."]}}